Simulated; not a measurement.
{"formula": "Sc4ZrRh", "space_group": "C2/m", "property": "Bader charges", "method": {"name": "r²SCAN, with Bader's analysis of the density", "program": "our DFT code", "known_error": "In our tests on over 100 crystals, our DFT code's and VASP's mean charges of an element differed by 0.01 e in the median, and by about 0.3 e at most, in perchlorates, where our DFT code's match a calculation with all the electrons."}, "notes": ["Sites are numbered by element in the order of the structure's list, and are given only where an element's atoms differ by 0.05 e or more.", "A Bader charge is not an oxidation state: in a salt it's usually smaller, and in an alloy it also counts how the atoms share the space.", "Our own script averages the atoms' charges, and gives any maximum of the density on a bond between two like atoms of a non-metal or metalloid to those atoms.", "Electrons between the atoms, as in an electride, count as an atom's unless the density has a maximum there."], "caution": "The crystal's structure or ground state is in some doubt; see the notes after the results.", "values": {"mean_charges_e": {"Sc": 1.08, "Zr": -1.58, "Rh": -2.72}, "charges_of_unlike_sites_e": {"Sc1": 1.12, "Sc2": 1.03}, "mean_basin_volumes_Å3": {"Sc": 15.0, "Zr": 37.9, "Rh": 32.3}}, "structure": {"cell": {"a": 11.007, "b": 3.347, "c": 7.552, "beta": 110.73}, "sites": [["Sc", "4i", 0.331, 0, 0.196], ["Sc", "4i", 0.3664, 0, 0.6352], ["Zr", "2a", 0, 0, 0], ["Rh", "2c", 0, 0, 0.5]], "relaxed_in": "r²SCAN", "starting_structure": "a calculated one from the Alexandria database"}, "ground_state": {"method": "r²SCAN", "program": "our DFT code", "energy_above_hull_meV_per_atom": 58, "magnetic_order": "ferromagnetic", "kind_of_order_is_decided_in_this_method": false}, "notes_on_the_results": {"notes": ["The remaining notes are on the crystal's structure and ground state.", "The magnetic order is undecided, since the lowest states are too close to rank with confidence. DFT often gives a metal weak moments that the real one lacks, so this one's may not be real."]}, "run_times": {"this_property": ["Our DFT code, r²SCAN single point with Bader charges (6 atoms, 800 k-points, spin-polarised): 54 s on 16 vCPUs (AMD EPYC)."]}}